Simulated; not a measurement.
{"step": "HCHO* → HCO* + H*", "covered_by": "CO*, 14 in the cell, or 12.5 a nm²", "face": "Mo(110)", "about": "Part of a network of reactions for the thermal atomic layer deposition of Mo on itself. The slab was cut from the crystal at rev-vdW-DF2's lattice (a = 3.149 Å), and is 6.7 Å thick, with its lowest 50% of atoms held. In rev-vdW-DF2's tests of this slab with Cl, CO and an adatom, a finer k-mesh than the energies' moved an energy of adsorption by up to 0.03 eV (1.5%), a wider cell (where the site was the same) by 0.02 eV (0.8%), and more held layers by 0.02 eV (0.9%), where the percentages are of those energies' mean size. ", "method": "Plane-wave PAW DFT in our DFT code. rev-vdW-DF2 made the structures and vibrations, from starts that learned potentials proposed, and r²SCAN+rVV10, optB88-vdW and RPBE are single points on those structures. optB88-vdW is close kin to rev-vdW-DF2, so their agreement shows little. RPBE has no dispersion, so it binds large fragments too weakly, to the slab and to each other. A star marks what is adsorbed. Energies are electronic, with no zero-point energy unless they say so. PET-MAD ran with D3 dispersion. The slab is Mo64, with its lowest 32 atoms held, in a cell of 1.12 nm² by 22.5 Å, with a dipole correction. Its k-mesh is 2×2 shifted for structures and 3×3 for energies, which are extrapolated from a Gaussian smearing of 0.2 eV. Each energy had a search for lower electronic states. rev-vdW-DF2's also tested for a magnet, and the other methods have spin only where it found one. In a bond or a structure the slab's atoms are marked (s) and the layer's (l), and z is from the slab's highest atom under the layer alone. Atoms count as bonded within 1.22 times the sum of their covalent radii plus 0.1 Å, and hollows of different stacking aren't told apart. Wavenumbers are with the slab held still, so by the reduced mass the stretch of a bond to one of its atoms is too low, by up to about half where that atom is much the lighter. The layer is held still too, so the stretch of a heavy atom's bond to one of its light atoms can be several times too low. The layer's copies are spectators, and whatever the equation names is added to them. Every structure has that same count, which stay whole on the slab but are arranged anew, and its energy is taken against the layer alone, as its own search arranged it, which needn't be the lowest way. What is added can squeeze the spectators into the rest of a small cell, which can cost more than on a wide face at this coverage. Only a metal atom that is added, bare or in a complex, may bond to spectators, and not if one of its ligands is their like. Any other bond to one counts as another species, and so as another step. Whether such a layer would form, or last at a process's temperature, isn't tested here. Each reactant and product is at its lowest found, in a cell of its own with the whole layer.", "the_layer_alone_in_rev-vdW-DF2": {"copies_by_their_bonds": {"C to 1 Mo": 6, "C to 2 Mo": 4, "C to 3 Mo": 4}}, "search": "The learned potential PET-MAD began 18 scans and 40 guesses with the bonds half made, tried tops in 64 further arrangements of the spectators, and refined the lowest. DFT tried 3 of its lowest paths, and a lower one may exist. Moves between sites, of the spectators too, are taken to be faster than the step.", "known_errors": ["Against 15 barriers of small molecules on Ru, Rh, Ir and NiAl, derived from measurements (three are those of functionals that match molecular beams, one of them RPBE), the mean absolute error was 0.41 eV (46% of the mean size) in rev-vdW-DF2, 0.50 (55%) in r²SCAN+rVV10, 0.35 (39%) in optB88-vdW and 0.16 (18%) in RPBE. On average rev-vdW-DF2 put the 7 from the gas 0.56 eV (77%) too low, the 5 splittings on the surface 0.29 eV (31%) too low and the 3 recombinations 0.28 eV (22%) too high. In rev-vdW-DF2, 29 differences between them of over 0.2 eV (0.87 on average) were 58% off, and 86% had the right sign. So rev-vdW-DF2 missed our pass mark (0.2 eV and 25%, with differences under 50% off and 85% right in sign). RPBE met it. Trends between faces are barely tested. No measured case had a halogen, a precursor or a large ligand, or was on Mo or a silicide.", "That check is of clean faces. Among spectators only two values were checked, water's binding among O on Ru and CO's barrier to burning among O on Rh (with 0.44 of a layer, against the measured 0.5), and the mean absolute error was 0.18 eV (20% of the mean size) in rev-vdW-DF2, 0.33 (37%) in r²SCAN+rVV10, 0.18 (21%) in optB88-vdW and 0.27 (30%) in RPBE. These are too few for a pass.", "A lower arrangement may exist. A fragment that is no step's reactant has seldom had such a start.", "Of 161 random states and tops on covered faces, a search twice as long from another seed found one lower by over 0.1 eV for 29 (18%), by 1.12 eV at most, and only a higher one for 25. It found one for 1 of the 2 that had none.", "In 14 random cases with no spin in the narrower cells, VASP's r²SCAN+rVV10 gave the saddles' heights over their two ends within 0.008 eV of this program's on average (1.0% of their mean size), and 0.04 eV at worst."], "outcome": "The top is a saddle that was converged on DFT's forces, with a negative curvature along its mode. DFT relaxations from its two sides gave the structures before and after it. Those could stop at 0.05 eV/Å, so either may be a shelf and no true minimum.", "top_above_the_reactants_eV": {"covered": {"rev-vdW-DF2": 0.58, "r²SCAN+rVV10": 0.58, "optB88-vdW": 0.67, "RPBE": 0.58, "range": "0.09 eV, 15% of their mean size (0.09 eV without RPBE)"}, "clean": {"rev-vdW-DF2": 0.41, "r²SCAN+rVV10": 0.43, "optB88-vdW": 0.43, "RPBE": 0.42}}, "top_above_the_free_molecule_eV": {"covered": {"rev-vdW-DF2": -0.43, "r²SCAN+rVV10": -0.93, "optB88-vdW": -0.14, "RPBE": 1.28, "range": "2.21 eV, 318% of their mean size (0.79 eV without RPBE)", "signs": "differ, but only by RPBE's"}, "clean": {"rev-vdW-DF2": -1.98, "r²SCAN+rVV10": -2.25, "optB88-vdW": -1.9, "RPBE": -1.15}}, "top_above_the_products_eV": {"covered": {"rev-vdW-DF2": 0.91, "r²SCAN+rVV10": 1.16, "optB88-vdW": 0.77, "RPBE": 0.73, "range": "0.43 eV, 48% of their mean size (0.39 eV without RPBE)"}, "clean": {"rev-vdW-DF2": 0.87, "r²SCAN+rVV10": 0.93, "optB88-vdW": 0.88, "RPBE": 0.84}}, "reaction_energy_eV": {"covered": {"rev-vdW-DF2": -0.33, "r²SCAN+rVV10": -0.58, "optB88-vdW": -0.09, "RPBE": -0.15, "range": "0.49 eV, 170% of their mean size (0.49 eV without RPBE)", "signs": "agree"}, "clean": {"rev-vdW-DF2": -0.46, "r²SCAN+rVV10": -0.49, "optB88-vdW": -0.44, "RPBE": -0.42}}, "rise_of_the_top_from_the_clean_face_eV": {"rev-vdW-DF2": 1.55, "r²SCAN+rVV10": 1.32, "optB88-vdW": 1.76, "RPBE": 2.43, "range": "1.11 eV, 63% of their mean size (0.44 eV without RPBE)", "signs": "agree"}, "rates": {"about": "By transition-state theory, at kT/h over the highest in free energy of the top and the two sides, with no tunnelling, diffusion or count of equivalent paths. Where two fragments meet, a constant is per site, and is to be multiplied by both coverages. The adsorbate's atoms vibrate harmonically on a rigid slab, with imaginary modes and those under 50 cm⁻¹ raised to that, which understates the entropy of what is loosely bound. They leave out the layer's own vibrations and the entropy of its arrangements.", "°C": [200, 300, 400], "forward": {"rev-vdW-DF2_zero_point_change_to_the_top_eV": -0.18, "rev-vdW-DF2_prefactor_over_the_top_at_300_°C_per_s": "1.2e+13", "log10_rate_constant_per_s": {"rev-vdW-DF2": [8.7, 9.5, 10.1], "r²SCAN+rVV10": [8.7, 9.5, 10.1], "optB88-vdW": [7.7, 8.7, 9.4], "RPBE": [8.7, 9.6, 10.1], "range": [1.0, 0.9, 0.7], "range_without_RPBE": [1.0, 0.8, 0.7]}}, "backward": {"rev-vdW-DF2_zero_point_change_to_the_top_eV": -0.03, "rev-vdW-DF2_prefactor_over_the_top_at_300_°C_per_s": "1.3e+13", "log10_rate_constant_per_s": {"rev-vdW-DF2": [3.8, 5.5, 6.6], "r²SCAN+rVV10": [1.1, 3.2, 4.7], "optB88-vdW": [5.3, 6.7, 7.7], "RPBE": [5.7, 7.0, 8.0], "range": [4.6, 3.8, 3.3], "range_without_RPBE": [4.2, 3.5, 3.0]}}, "from_the_gas": {"about": "Of an ideal gas that is trapped at every collision, and then either leaves or takes this step, on 15 sites a nm². It assumes a free way to where the path begins, which may be a ready hole in the layer, so the real chance may be orders of magnitude lower.", "collisions_per_site_and_s_at_10_Pa": [15000.0, 13000.0, 12000.0], "log10_chance_per_collision_if_the_way_in_is_free": {"rev-vdW-DF2": [-0.1, -0.4, -0.9], "r²SCAN+rVV10": [0.0, 0.0, 0.0], "optB88-vdW": [-2.6, -2.9, -3.0], "RPBE": [-17.7, -15.3, -13.6], "range": [17.7, 15.3, 13.6], "range_without_RPBE": [2.6, 2.9, 3.0]}}}, "in_rev-vdW-DF2": {"apart": {"HCHO*": "C to 1 Mo; O to 3 Mo", "HCO*": "C to 3 Mo; O to 2 Mo", "H*": "H to 3 Mo"}, "along_the_path": {"before": {"eV_against_the_top_on_the_structures_mesh": -0.16, "parting_C1–H2_Å": 1.16, "bonded": "C to 2 Mo; H to 1 Mo; O to 2 Mo"}, "top": {"eV_against_the_top_on_the_structures_mesh": 0.0, "parting_C1–H2_Å": 1.57, "bonded": "C to 2 Mo; H to 2 Mo; O to 2 Mo"}, "after": {"eV_against_the_top_on_the_structures_mesh": -0.62, "parting_C1–H2_Å": 2.19, "bonded": "C to 2 Mo; H to 2 Mo; O to 2 Mo"}}, "at_the_top": {"bonds_to_the_slab_Å": {"C1–Mo(s)": [2.1, 2.51], "H2–Mo(s)": [1.88, 2.04], "O4–Mo(s)": [2.18, 2.22]}, "own_bonds_Å": {"C1–H3": 1.1, "C1–O4": 1.31}, "bader_charge_e": -0.76, "bader_charges_e": {"C1": 0.34, "H2": -0.16, "H3": 0.14, "O4": -1.09}, "work_function_eV": {"the_layer_alone": 6.69, "with_it": 6.84}, "wavenumbers_cm-1": "576i 218 309 372 392 558 693 928 1212 1261 1424 2965", "to_the_nearest_spectators_Å": ["H2–C(l) 2.28", "O4–C(l) 2.57", "O4–C(l) 2.74"], "structure_Å": "C1 0.00 0.00 1.66; H2 1.31 -0.79 1.29; H3 0.18 0.43 2.66; O4 -1.04 -0.80 1.61; Mo(s) -1.75 0.34 -0.10; Mo(s) 0.98 0.36 -0.15; Mo(s) 1.92 -2.18 -0.07; Mo(s) -0.81 -2.22 -0.08; C(l) 2.60 -2.59 1.81; C(l) -0.04 -3.17 1.61; C(l) -2.84 -2.86 1.67"}}, "notes": ["In RPBE the reactant lies above the free molecule at this structure, so barriers and rates from that state mean little there."], "doubts": ["The barrier to getting through the layer from the gas has no estimate here, and may be what limits this step."], "run_times": ["a search for a fragment's layers with the learned potential PET-MAD (104 atoms): 2,762 s on 16 vCPUs (AMD EPYC).", "anneals by molecular dynamics, and relaxations with a learned potential, and not DFT (92 atoms): 118 s on one shared H100.", "relaxations with a learned potential, and not DFT (92 atoms): 1 s on one shared H100.", "rev-vdW-DF2 relaxation of a slab in our DFT code, 4 runs (92 atoms): 68 to 89 s each on 16 vCPUs (AMD EPYC).", "rev-vdW-DF2 single point on a slab in our DFT code, with a search for lower electronic states, 3 runs (92 to 96 atoms): 21 to 815 s each on 16 vCPUs (AMD EPYC, Intel Xeon).", "a search for a fragment's poses with the learned potential PET-MAD (68 atoms): 79 s on 16 vCPUs (AMD EPYC).", "a search for a step's saddles with the learned potential PET-MAD, 2 runs (68 to 96 atoms): 468 to 1,313 s each on 16 vCPUs (AMD EPYC).", "a search for a fragment's poses among spectators with the learned potential PET-MAD (96 atoms): 535 s on 16 vCPUs (Intel Xeon).", "rev-vdW-DF2 search for a saddle and its ends in our DFT code, with the learned potential PET-MAD choosing the steps (96 atoms): 1,222 s on 16 vCPUs (Intel Xeon).", "r²SCAN+rVV10 single point on a slab in our DFT code, with a search for lower electronic states, 2 runs (92 to 96 atoms): 139 to 209 s each on 16 vCPUs (AMD EPYC, Intel Xeon).", "optB88-vdW single point on a slab in our DFT code, with a search for lower electronic states, 2 runs (92 to 96 atoms): 37 to 99 s each on 16 vCPUs (AMD EPYC, Intel Xeon).", "RPBE single point on a slab in our DFT code, with a search for lower electronic states, 2 runs (92 to 96 atoms): 37 to 104 s each on 16 vCPUs (AMD EPYC, Intel Xeon).", "rev-vdW-DF2 force constants of an adsorbate by finite differences in our DFT code (96 atoms): 730 s on 16 vCPUs (Intel Xeon)."]}